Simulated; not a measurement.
{"formula": "Sr4ZnIn2", "space_group": "R-3m", "property": "plasma frequency and Fermi velocity", "method": {"name": "r²SCAN", "program": "The DFT code and BoltzTraP2 26.3.1", "known_error": "In our tests on 28 metals, its plasma frequencies missed the measured ones by 13% in the median and were mostly too high, most of all in the magnets Fe and FeSn, at 1.7 and 2.6 times the measured."}, "notes": ["BoltzTraP2 interpolated the bands from 213 irreducible k-points. The sums over the Fermi surface are at 300 K, without spin–orbit coupling. The plasma frequency is Drude's, unscreened. All electrons are taken to have one mean free path λ, which isn't calculated. Correlations that make electrons heavier are left out.", "These are the figures of the magnetic order that is given, and can change much with that order."], "caution": "The crystal's structure or ground state is in some doubt; see the notes after the results.", "values": {"plasma_frequency_eV": 2.04, "rms_fermi_velocity_1e5_m_per_s": 2.68, "resistivity_times_mean_free_path_1e-16_ohm_m2": 34.3, "lowest_plasma_frequency_eV": 1.8, "highest_plasma_frequency_eV": 2.16, "resistivity_times_mean_free_path_along_best_axis_1e-16_ohm_m2": 31.3, "resistivity_times_mean_free_path_along_worst_axis_1e-16_ohm_m2": 42.5, "spin_polarisation_of_current_percent": -16}, "structure": {"cell": {"a": 5.685, "c": 27.97}, "sites": [["Sr", "6c", 0, 0, 0.1229], ["Sr", "6c", 0, 0, 0.3729], ["Zn", "3a", 0, 0, 0], ["In", "6c", 0, 0, 0.25]], "relaxed_in": "r²SCAN", "starting_structure": "a calculated one from the Alexandria database"}, "ground_state": {"method": "r²SCAN", "program": "dft", "energy_above_hull_meV_per_atom": 65, "magnetic_order": "ferromagnetic", "kind_of_order_is_decided_in_this_method": false}, "notes_on_the_results": {"notes": ["The plasma frequency is 2.16 eV in the ab plane and 1.80 along c, with a root mean square of 2.04.", "The resistivity times λ is 31.3 × 10⁻¹⁶ Ω m² in the ab plane and 42.5 along c, with a harmonic mean of 34.3.", "The mean plasma frequency is 1.32 eV for the majority spin and 1.56 eV for the minority spin, which add in squares. In these sums the two spins have 0.34 and 0.49 states per eV and atom, with root-mean-square velocities of 2.72 and 2.66 × 10⁵ m/s. With one relaxation time, the current's spin polarisation is 16%, in favour of the minority spin.", "The remaining notes are on the crystal's structure and ground state.", "The magnetic order is undecided, since the lowest states are too close to rank with confidence. DFT often gives a metal weak moments that the real one lacks, so this one's may not be real."]}, "run_times": {"this_property": ["r²SCAN single point with band energies, 5 runs (7 atoms, 392 k-points, spin-polarised): from 15 s (bands at 35 k-points) to 34 s (bands at 320 k-points) on 16 vCPUs (AMD EPYC), summing to 2.1 min.", "BoltzTraP2, band interpolation and Boltzmann transport, 3 runs (7 atoms, 10 bands): from 3 s (35 irreducible k-points) to 3 s (213 irreducible k-points) on 4 vCPUs (Intel Xeon), summing to 9 s.", "Together these used 34 vCPU-minutes."]}}